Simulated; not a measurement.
{"formula": "SrTeS3", "space_group": "Pnma", "property": "band gap", "method": {"name": "HSE06, without phonons or spin–orbit coupling, but for the values that name the coupling", "program": "dft", "known_error": "In our tests on 150 semiconductors to which it gave 1 to 4 eV, HSE06 missed the measured gap by 0.3 eV on average, and was up to about 1 eV too narrow in ionic ones."}, "notes": ["HSE06's band edges were sought on its k-mesh, at points where the ground state's bands lie at or near their edges, and where its own levels pointed to a narrower gap. So a place that symmetry doesn't fix is usually taken from those bands, and is only rough.", "The change that spin–orbit coupling makes to the gap is from HSE06 made self-consistent with it.", "Coordinates of k are in the reciprocal axes of the conventional cell."], "caution": "The crystal's structure or ground state is in some doubt; see the notes after the results.", "values": {"band_gap_eV": 2.46, "gap_type": "indirect", "valence_top_at": "near k = (0, 0.42, 0)", "conduction_bottom_at": "near k = (0.13, 0, 0.5)", "least_direct_gap_eV": 2.89, "least_direct_gap_at": "Γ", "band_gap_with_spin_orbit_eV": 2.44, "least_direct_gap_with_spin_orbit_eV": 2.8}, "structure": {"cell": {"a": 7.373, "b": 6.905, "c": 10.352}, "sites": [["Sr", "4c", 0.2346, 0.25, 0.0916], ["Te", "4c", 0.4615, 0.25, 0.7584], ["S", "4c", 0.1077, 0.25, 0.5396], ["S", "8d", 0.1153, 0.5147, 0.8414]], "relaxed_in": "r²SCAN+rVV10", "starting_structure": "a calculated one from the Open Quantum Materials Database"}, "ground_state": {"method": "r²SCAN+rVV10", "program": "dft", "energy_above_hull_meV_per_atom": 41, "band_gap_eV": 1.91, "band_gap_with_spin_orbit_eV": 1.88, "magnetic_order": "none"}, "notes_on_the_results": {"notes": ["The remaining notes are on the crystal's structure and ground state.", "The crystal lies 41 meV per atom above another structure of this formula, one built by analogy with a form of SrSnS₃, in space group P2_12_12_1."]}, "run_times": {"this_property": ["HSE06 single point with band energies (20 atoms, 24 k-points, bands at 6 k-points): 24 s on 32 vCPUs (AMD EPYC).", "HSE06 single point with band energies (20 atoms, 8 k-points, bands at 2 k-points): 27 s on 16 vCPUs (AMD EPYC).", "HSE06+SOC single point with band energies (20 atoms, 8 k-points, bands at 2 k-points): 89 s on 32 vCPUs (AMD EPYC).", "Together these used 67 vCPU-minutes."]}}